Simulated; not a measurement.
{"formula": "C4H14B5NO11", "space_group": "P-1", "property": "effective masses", "method": {"name": "r²SCAN+rVV10 without spin–orbit coupling or phonons, as the bare bands' conductivity masses, averaged over each edge's carriers at 300 K", "program": "The DFT code and BoltzTraP2 26.3.1"}, "notes": ["A carrier's mass is the harmonic mean over directions.", "The distance to the next band is the least at one k-point, among the states within 0.1 eV of the edge.", "A density-of-states mass gives the effective density of states at 300 K, and can lie under the conductivity mass where a band isn't parabolic.", "Values are capped at 50 mₑ. A heavier mass is only rough, and the interpolation's noise can make it far too light.", "Coordinates of k are in the reciprocal axes of the conventional cell.", "The remaining notes are on the crystal's structure and ground state.", "In a crystal of molecules, the gap in r²SCAN+rVV10 was typically 35 to 45% narrower than by G₀W₀ in our tests."], "caution": "Some of these results are doubtful; see the notes after them.", "structure": {"cell": {"a": 8.666, "b": 8.909, "c": 9.193, "alpha": 73.85, "beta": 78.65, "gamma": 64.27}, "sites": [["C", "2i", 0.002, 0.132, 0.2853], ["C", "2i", 0.0684, 0.6812, 0.795], ["C", "2i", 0.1514, 0.27, 0.0075], ["C", "2i", 0.2294, 0.0804, 0.075], ["H", "2i", 0.0163, 0.6113, 0.7514], ["H", "2i", 0.0193, 0.8808, 0.5918], ["H", "2i", 0.0557, 0.9383, 0.7491], ["H", "2i", 0.1108, 0.3482, 0.5212], ["H", "2i", 0.1726, 0.2913, 0.8839], ["H", "2i", 0.2083, 0.6259, 0.7749], ["H", "2i", 0.1747, 0.0123, 0.034], ["H", "2i", 0.2102, 0.3373, 0.0464], ["H", "2i", 0.2387, 0.9249, 0.2951], ["H", "2i", 0.2533, 0.1088, 0.2835], ["H", "2i", 0.2877, 0.1389, 0.6776], ["H", "2i", 0.3685, 0.0258, 0.0506], ["H", "2i", 0.3671, 0.6047, 0.4279], ["H", "2i", 0.4421, 0.6605, 0.929], ["B", "2i", 0.0712, 0.6445, 0.313], ["B", "2i", 0.2779, 0.6494, 0.1006], ["B", "2i", 0.3388, 0.3888, 0.3038], ["B", "2i", 0.4118, 0.734, 0.5418], ["B", "2i", 0.4573, 0.9127, 0.6639], ["O", "2i", 0.0294, 0.6605, 0.9546], ["O", "2i", 0.0841, 0.2721, 0.6142], ["O", "2i", 0.1351, 0.7369, 0.1903], ["O", "2i", 0.1586, 0.4719, 0.3612], ["O", "2i", 0.3175, 0.7215, 0.4461], ["O", "2i", 0.332, 0.7379, 0.971], ["O", "2i", 0.3531, 0.8874, 0.5848], ["O", "2i", 0.3686, 0.4777, 0.1489], ["O", "2i", 0.3829, 0.2108, 0.3049], ["O", "2i", 0.4048, 0.0635, 0.7054], ["O", "2i", 0.4454, 0.4009, 0.4043], ["N", "2i", 0.191, 0.0532, 0.2437]], "relaxed_in": "r²SCAN+rVV10", "starting_structure": "a measured one from the Crystallography Open Database"}, "values": {"electron_mass_mₑ": 0.91, "electron_masses_by_direction_mₑ": {"at 19° from [10−1]": 0.77, "at 24° from [1−11]": 0.82, "at 10° from b": 1.3}, "electron_density_of_states_mass_mₑ": 0.92, "effective_density_of_conduction_states_at_300_K_per_cm3": 2.2e+19, "conduction_bottom_at": "Γ", "distance_to_the_next_conduction_band_eV": 0.95, "hole_mass_mₑ": 41, "hole_masses_by_direction_mₑ": {"at 11° from [01−1]": 21, "at 9° from [011]": "over 50", "at 11° from the normal to the bc plane": "over 50"}, "hole_density_of_states_mass_mₑ": 15, "effective_density_of_valence_states_at_300_K_per_cm3": 1.5e+21, "valence_top_at": "zone-boundary point k = (0.5, 0, 0)", "distance_to_the_next_valence_band_eV": 0.02}, "ground_state": {"method": "r²SCAN+rVV10", "program": "dft", "energy_above_hull_meV_per_atom": 78, "magnetic_order": "none"}, "notes_on_the_results": {"notes": ["The valence band comes within 0.02 eV of its top at Γ too.", "Holes, whose edge lies at the zone-boundary point k = (0.5, 0, 0): 20.6 mₑ at 11° from [01−1], 58 at 9° from [011] and 120 at 11° from the normal to the bc plane, with a harmonic mean of 40.6. Their band comes within 0.02 eV of that edge at Γ, where the gap counts as direct. Their density-of-states mass, with all bands and valleys, is 15.4 mₑ. At the edge's own wavevector, the next band lies 0.10 eV lower. Among the states within 0.1 eV of the edge, that vertical distance falls to about 0.02 eV."], "on_the_method": {"known_error": "We have no test on crystals of molecules or on bands as narrow as its holes', whose masses depend strongly on the functional, and whose real carriers often hop as small polarons."}}, "run_times": {"this_property": ["r²SCAN+rVV10 single point with band energies, 6 runs (70 atoms, 3×3×3 k-mesh): from 10 s (bands at 1 k-point) to 1.9 min (bands at 320 k-points) on 16 vCPUs, summing to 6.2 min.", "BoltzTraP2, band interpolation and Boltzmann transport (70 atoms, 3 bands, 532 irreducible k-points): 5 s on 4 vCPUs (AMD EPYC).", "Together these used 99 vCPU-minutes."]}}